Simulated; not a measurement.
{"formula": "CsAgZrTe3", "space_group": "P2_1/m", "property": "orbital make-up of the electronic states", "method": {"name": "r²SCAN+rVV10, with Löwdin's projections of the states", "program": "our DFT code", "known_error": "In our tests on 61 crystals, our DFT code and VASP agreed within 0.05 eV on a centre and 1 point on a share nine times in ten, but another choice of orbitals often changes a share by 10 to 60% of itself, and typically moves a centre by 0.1 eV, or by 0.3 for an early metal's d and 0.7 for a metal's p."}, "notes": ["Our DFT code projects the states on free atoms' orbitals, made orthogonal by Löwdin's method, and our own script averages over energy, so counts and shares are approximate.", "A shell's centre is the mean energy of the middle 80% of its filled states, over all its element's atoms, and its marks are the means around their 10% and 90% points. Its count includes its share of the bonds, so a formally empty shell has one too.", "Energies are from the valence-band top, and states are counted down to −12 eV, or −17 for Cs 5p, Zr 4d, Te 5s and Te 5p. A shell may have gaps between its marks, so its centre is a mean and needn't be a level. Weight in a distant band can pull a mark far out, and the centre too.", "The shares of the highest filled and the lowest empty state are means over any states that are degenerate with them. Those within 0.3 eV can differ, since a flatter band nearby can outweigh that state.", "The rest of the states lies in shells that aren't named, such as most elements' outer s, or in no orbital, as between the atoms. Most metals' empty p shells aren't projected on, so their neighbours' counts and shares take in part of that weight.", "The empty d shell of Cs isn't projected on, so the other atoms' shares take in part of that weight.", "These states are calculated without spin–orbit coupling, which would split Cs 5p and Te 5p, and could mix or swap the make-up of the band edges.", "The remaining notes are on the crystal's structure and ground state.", "The ground state's two gaps alone don't show whether spin–orbit coupling has inverted the bands.", "r²SCAN+rVV10 puts Cu's and Ag's filled d levels too high, so such a compound's gap is typically 0.6 to 1.1 eV too narrow, and can close.", "With spin–orbit coupling a gap in r²SCAN+rVV10 is usually too narrow, unless the bands are inverted, so it needn't be nearer the real one than the gap without."], "structure": {"cell": {"a": 9.547, "b": 4.256, "c": 10.951, "beta": 113.59}, "sites": [["Cs", "2e", 0.2495, 0.25, 0.2251], ["Ag", "2e", 0.4252, 0.25, 0.8988], ["Zr", "2e", 0.8034, 0.25, 0.3363], ["Te", "2e", 0.3915, 0.25, 0.6336], ["Te", "2e", 0.7501, 0.25, 0.0624], ["Te", "2e", 0.9686, 0.25, 0.6314]], "relaxed_in": "r²SCAN+rVV10", "starting_structure": "a calculated one, made by putting other elements into a structure from the Materials Project or the Crystallography Open Database and relaxing it with the learned potential PET-OMat"}, "values": {"filled_shells": {"Cs 5p": {"electrons_per_atom": 6.0, "centre_eV": -9.12, "lower_mark_eV": -9.4, "upper_mark_eV": -9.0}, "Ag 4d": {"electrons_per_atom": 9.9, "centre_eV": -4.61, "lower_mark_eV": -5.2, "upper_mark_eV": -3.0}, "Zr 4d": {"electrons_per_atom": 2.8, "centre_eV": -2.82, "lower_mark_eV": null, "upper_mark_eV": -1.2}, "Te 5s": {"electrons_per_atom": 1.8, "centre_eV": -11.16, "lower_mark_eV": -11.6, "upper_mark_eV": -8.7}, "Te 5p": {"electrons_per_atom": 4.7, "centre_eV": -2.53, "lower_mark_eV": -4.5, "upper_mark_eV": -1.0}}, "shares_within_0.3_eV_of_the_valence_band_top_percent": {"Te 5p": 73, "Zr 4d": 16, "Ag 4d": 9, "the rest": 2}, "shares_within_0.3_eV_of_the_conduction_band_bottom_percent": {"Zr 4d": 77, "Te 5p": 11, "Te 5s": 1, "Ag 4d": 1, "the rest": 9}, "shares_of_the_highest_filled_state_percent": {"Te 5p": 74, "Zr 4d": 16, "Ag 4d": 8, "the rest": 1}, "shares_of_the_lowest_empty_state_percent": {"Zr 4d": 79, "Te 5p": 8, "Te 5s": 1, "the rest": 12}}, "ground_state": {"method": "r²SCAN+rVV10", "program": "our DFT code", "energy_above_hull_meV_per_atom": 0, "magnetic_order": "none"}, "notes_on_the_results": {"notes": ["Part of Zr 4d lies far down, among the s bands, which pull its lower mark down to −7.4 eV, so that isn't given as a value.", "The highest energy at which Cs 5p holds most of the states is −8.90 eV, and the next band begins 3.50 eV above that."]}, "run_times": {"this_property": ["Our DFT code, r²SCAN+rVV10 single point with density of states (12 atoms, 84 k-points, 546-point k-mesh for the density of states): 61 s on 16 vCPUs (Intel Xeon)."]}}